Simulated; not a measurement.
{"formula": "CsTlRuF6", "space_group": "Imm2", "property": "relaxed structure and formation energy", "method": {"name": "r²SCAN", "program": "our DFT code", "known_error": "On oxides and halides in our tests, it missed measured formation enthalpies by 0.07 eV per atom and volumes by 1% on average. Its competing phases and elements may have used any of our builds. Put on one zero, their energies agreed within 0.13 meV per atom in nine of ten, but about one magnetic run in fifty ended in another state."}, "notes": ["A learned potential took the relaxation's first steps, and DFT finished it. No distortion of lower symmetry was looked for, except any that an order of spins or orbitals brings, so the crystal may be unstable against one.", "The values with spin–orbit coupling rest on a further run, with no atom moved and the spins started along c. All the others leave it out. In our tests on six compounds, our DFT code and VASP differed by 0.01 eV per atom on average in the coupling's effect on the formation energy.", "The hull is built from a list of measured and predicted phases of these elements, in the same method. Most of those were relaxed by a learned potential and then loosely by DFT, which in a few left the potential's cell as it was.", "In our tests the cohesive energies of 22 transition metals missed by 0.4 eV per atom on average, and a compound carries its elements' errors in proportion.", "Without spin–orbit coupling, which lowers free atoms of Tl, Pb, Bi and Po, the cohesive energy is too high.", "A label such as Cs1 counts that element's sites, in the structure's order.", "The formation energy is relative to bcc Cs, hcp Tl, hcp Ru and F₂ molecules.", "Our list of phases has no other structure of this formula, so none was compared.", "Its gap is called direct or indirect in the zone of the magnetic cell, which is twice as large as the crystal's primitive cell and folds its bands.", "The magnetic orders were compared without spin–orbit coupling, which is strong on Ru, and can change which is lowest.", "r²SCAN can choose the wrong magnetic order, or give one to a crystal that really has none."], "caution": "Some of these results are doubtful; see the notes after them.", "values": {"formation_energy_eV_per_atom": -2.306, "energy_above_hull_meV_per_atom": 36, "cohesive_energy_eV_per_atom": 3.9, "band_gap_eV": 0.73, "gap_is_direct": true, "least_direct_gap_eV": 0.73, "density_g_per_cm3": 4.81, "volume_Å3_per_atom": 21.18, "magnetic_order": "antiferromagnetic", "kind_of_order_is_decided_in_this_method": false, "net_moment_μB_per_formula_unit": 0.0, "formation_energy_with_spin_orbit_eV_per_atom": -2.286, "band_gap_with_spin_orbit_eV": 0.7, "dimensions_of_bonding": 3, "is_polar": true, "nearest_neighbours_Å": {"Ru–F": 1.88, "Tl–F": 2.63, "Cs–F": 3.03}, "neighbours": {"Cs1": "8 F (4 at 3.03 and 4 at 3.08 Å) [distorted CsF₈ cube]", "Cs2": "10 F (4 at 3.11, 4 at 3.37 and 2 at 3.39 Å) [4 more F at 4.05 Å]", "Tl": "7 F at 2.63 to 3.05 Å", "Ru": "6 F at 1.88 to 1.96 Å [RuF₆ octahedron, angles 86 to 94°]", "F1 and F4": "1 Ru at 1.88 to 1.96 Å, 1 Tl at 2.63 to 2.83 Å (Ru–F–Tl 97 to 129°) and 2 Cs at 3.08 to 3.37 Å", "F2": "1 Ru at 1.89 Å, 2 Tl at 3.05 Å and 1 Cs at 3.39 Å", "F3": "1 Ru at 1.94 Å, 1 Tl at 2.75 Å and 1 Cs at 3.03 Å"}, "shortest_distances_of_other_pairs_Å": {"Tl–Ru": 3.48, "Tl–Tl": 3.86}, "lowest_mixture_of_other_formulas": [{"formula": "Cs2RuF6", "space_group": "P-3m1", "share_of_atoms": 0.5, "formation_energy_eV_per_atom": -2.616, "structure_is_by_analogy": true}, {"formula": "Tl2RuF6", "space_group": "P-3m1", "share_of_atoms": 0.5, "formation_energy_eV_per_atom": -2.069, "structure_is_from": "OQMD"}], "energy_above_that_mixture_meV_per_atom": 36}, "structure": {"cell": {"a": 6.078, "b": 11.261, "c": 11.142}, "sites": [["Cs", "2a", 0, 0, 0], ["Cs", "2b", 0, 0.5, 0.1197], ["Tl", "4d", 0, 0.1712, 0.3501], ["Ru", "4d", 0, 0.2386, 0.7274], ["F", "4d", 0, 0.128, 0.6006], ["F", "4d", 0, 0.3451, 0.8589], ["F", "8e", 0.2335, 0.3283, 0.651], ["F", "8e", 0.236, 0.1486, 0.8062]], "relaxed_in": "r²SCAN", "before_relaxation": {"source": "a calculated one from the Alexandria database", "space_group": "P312", "cell": {"a": 6.577, "c": 5.567}, "sites": [["Cs", "1a", 0, 0, 0], ["Tl", "1d", "1/3", "2/3", 0.5], ["Ru", "1f", "2/3", "1/3", 0.5], ["F", "6l", 0.4205, 0.0869, 0.6988]]}}, "notes_on_the_results": {"notes": ["The crystal's relaxation began in space group P312 with 9 atoms in the primitive cell, and didn't keep that symmetry.", "Through its 7 F, Tl shares faces with 2 Ru, and corners with 2 Tl and 1 Ru. Through its 6 F, Ru shares faces with 2 Tl, and a corner with 1 Tl. That count leaves out Cs.", "The magnetic order is undecided, since the lowest states are too close to rank with confidence.", "The pattern of the opposed spins is in doubt, since the order that was lowest in rougher runs seems to lack a change of structure by which the ground state gained.", "Without a U, the gap in r²SCAN of a compound with moments on an open d shell can be several times too narrow."]}, "run_times": {"relaxation_and_ground_state": ["The learned potential PET-MAD, first guess at the structure, which DFT may not use (9 atoms): 13 s on 4 vCPUs (Intel Xeon).", "Our DFT code, r²SCAN single point, 10 runs (spin-polarised): from 23 s (9 atoms, 4×4×4 k-mesh) to 86 s (9 atoms, 192 k-points, light settings) on 4 vCPUs (Intel Xeon), summing to 6.5 min.", "Our DFT code, r²SCAN relaxation, 2 runs (9 atoms, spin-polarised): 61 s (576 k-points, 2 steps) and 2.5 min (252 k-points, 10 steps) on 16 vCPUs (Intel Xeon).", "Our DFT code, r²SCAN single point, 3 runs (9 atoms, light settings): from 10 s (150 k-points) to 27 s (96 k-points, spin-polarised) on 4 vCPUs (Intel Xeon), summing to 62 s.", "Our DFT code, r²SCAN single point, 8 runs (spin-polarised): from 9 s (18 atoms, 96 k-points, light settings) to 35 s (36 atoms, 48 k-points, light settings) on 16 vCPUs, summing to 2.9 min.", "Our DFT code, r²SCAN relaxation, 9 runs (spin-polarised): from 22 s (18 atoms, 192 k-points, 2 steps) to 15 min (36 atoms, 30 k-points, 22 steps) on 16 vCPUs, summing to 22 min.", "Our DFT code, r²SCAN single point with band energies, 3 runs (36 atoms, spin-polarised): from 28 s (18 k-points, bands at 13 k-points) to 4.7 min (96 k-points, bands at 77 k-points) on 16 vCPUs, summing to 7.6 min.", "Our DFT code, r²SCAN+SOC single point with band energies (36 atoms, 18 k-points, bands at 13 k-points): 1.9 min on 16 vCPUs (Intel Xeon).", "Together these used 11 vCPU-hours."]}}